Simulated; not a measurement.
{"formula": "HfSnS3", "space_group": "Pnma", "property": "Seebeck coefficient against doping and temperature", "of": {"carriers": "electrons"}, "method": {"name": "Boltzmann equation at a constant relaxation time, on r²SCAN's bands with spin–orbit coupling and without rVV10", "program": "The DFT code and BoltzTraP2 26.3.1", "known_error": "In our only tests with gaps over 1 eV in r²SCAN, on three oxides and TiCoSb, whose gaps reach 2.2 eV, it fell short of all 14 measured coefficients, typically by a third. Our checks add no k-points between the lines that a note describes, so a value can occasionally be off by several times what they show, above all where many bands cross near an edge, as in a supercell."}, "notes": ["Each mass is that of one parabolic band with as many electrons and the same conductivity or Seebeck coefficient.", "While one sign of carrier conducts, the coefficient depends on how the relaxation time changes with energy, and not on its length. The second set of values has scattering in proportion to the density of states, which in doped crystals missed measurements by more, nearly always falling short, and sometimes had the wrong sign.", "The highest power factor is sought among the dopings of 10¹⁷ to 10²¹ per cm³ that give the coefficient the carriers' own sign, and leave the Fermi level within 0.5 eV of the gap.", "Doping only moves the Fermi level in the static crystal's bands, which is crude at 10²¹ per cm³. Phonon drag and polarons are left out, and whether the crystal can be so doped or so heated isn't calculated.", "The remaining notes are on the crystal's structure and ground state.", "The gap in r²SCAN+rVV10 is typically 20 to 30% too narrow, by our tests."], "caution": "Some of these results are doubtful; see the notes after them.", "values": {"net_doping_per_cm3": [1e+18, 1e+19, 1e+20, 1e+21], "seebeck_coefficient_microvolt_per_K": {"300 K": [-581, -384, -194, -33], "600 K": [-651, -453, -256, -71], "900 K": [-682, -490, -292, -106]}, "seebeck_coefficient_with_scattering_by_density_of_states_microvolt_per_K": {"300 K": [-542, -346, -166, -16], "600 K": [-636, -438, -244, -47], "900 K": [-659, -471, -273, -69]}, "seebeck_coefficient_by_axis_microvolt_per_K": {"a": {"300 K": [-545, -346, -147, -181], "600 K": [-690, -493, -310, -195], "900 K": [-712, -591, -399, -196]}, "b": {"300 K": [-584, -387, -198, -28], "600 K": [-652, -454, -256, -64], "900 K": [-683, -488, -289, -99]}, "c": {"300 K": [-537, -338, -138, -96], "600 K": [-601, -403, -207, -114], "900 K": [-612, -467, -275, -136]}}, "conductivity_over_relaxation_time_1e18_per_ohm_m_s": {"300 K": [0.039, 0.39, 3.8, 32], "600 K": [0.036, 0.36, 3.6, 31], "900 K": [0.034, 0.34, 3.3, 29]}, "conductivity_over_relaxation_time_by_axis_1e18_per_ohm_m_s": {"a": {"300 K": [0.0029, 0.029, 0.26, 2.3], "600 K": [0.0023, 0.023, 0.23, 4.3], "900 K": [0.0033, 0.031, 0.32, 5.4]}, "b": {"300 K": [0.11, 1.1, 11, 93], "600 K": [0.1, 1.0, 10, 87], "900 K": [0.096, 0.95, 9.4, 81]}, "c": {"300 K": [0.0054, 0.053, 0.46, 1.4], "600 K": [0.0032, 0.032, 0.29, 1.8], "900 K": [0.0026, 0.025, 0.24, 2.0]}}, "undoped_seebeck_coefficient_microvolt_per_K": {"600 K": -154, "900 K": -162}, "undoped_seebeck_coefficient_with_scattering_by_density_of_states_microvolt_per_K": {"600 K": 210, "900 K": 19}, "undoped_seebeck_coefficient_by_axis_microvolt_per_K": {"a": {"600 K": 1058, "900 K": 661}, "b": {"600 K": -683, "900 K": -486}, "c": {"600 K": 880, "900 K": 634}}, "undoped_conductivity_over_relaxation_time_1e18_per_ohm_m_s": {"600 K": 4.1e-05, "900 K": 0.0041}, "undoped_conductivity_over_relaxation_time_by_axis_1e18_per_ohm_m_s": {"a": {"600 K": 2.4e-05, "900 K": 0.0022}, "b": {"600 K": 8.3e-05, "900 K": 0.0087}, "c": {"600 K": 1.4e-05, "900 K": 0.0013}}, "undoped_carriers_of_each_sign_per_cm3": {"600 K": 620000000000000.0, "900 K": 7e+16}, "fermi_level_above_the_conduction_band_bottom_eV": {"300 K": [-0.11, -0.05, 0.02, 0.2], "600 K": [-0.27, -0.15, -0.03, 0.19], "900 K": [-0.45, -0.28, -0.09, 0.17]}, "conductivity_mass_in_electron_masses": {"300 K": [0.72, 0.72, 0.74, 0.88], "600 K": [0.78, 0.78, 0.79, 0.9], "900 K": [0.84, 0.84, 0.85, 0.96]}, "seebeck_mass_in_electron_masses": {"300 K": [2.0, 2.0, 2.0, 1.1], "600 K": [1.7, 1.7, 1.7, 1.2], "900 K": [1.5, 1.5, 1.5, 1.3]}, "highest_power_factor_over_relaxation_time_1e10_W_per_m_K2_s": {"300 K": 15, "600 K": 28, "900 K": 39}, "doping_at_that_power_factor_per_cm3": {"300 K": 2e+20, "600 K": 3e+20, "900 K": 4e+20}, "seebeck_coefficient_at_that_power_factor_microvolt_per_K": {"300 K": -154, "600 K": -175, "900 K": -173}, "gap_of_these_bands_eV": 1.28}, "structure": {"cell": {"a": 9.232, "b": 3.694, "c": 13.888}, "sites": [["Hf", "4c", 0.1604, 0.25, 0.0498], ["Sn", "4c", 0.0439, 0.25, 0.6712], ["S", "4c", 0.0142, 0.25, 0.8933], ["S", "4c", 0.1723, 0.25, 0.4942], ["S", "4c", 0.2691, 0.25, 0.2158]], "relaxed_in": "r²SCAN+rVV10", "starting_structure": "a measured one from the Crystallography Open Database"}, "ground_state": {"method": "r²SCAN+rVV10", "program": "dft", "energy_above_hull_meV_per_atom": 0, "magnetic_order": "none"}, "notes_on_the_results": {"notes": ["The bands have a gap of 1.28 eV, against a gap of 1.28 eV without spin–orbit coupling.", "The sums count the calculated bands' states within 1.2 eV of the band edges, with BoltzTraP2's limit on the Fermi function's argument (fd._FD_XMAX) set to 60. For the second set, our script finds the mean squared velocity at each energy in bins of 0.005 meV, on up to eight randomly shifted k-meshes.", "BoltzTraP2 interpolated the bands from 531 k-points that symmetry leaves distinct, and misses further points near the edges by about 1 meV. The crystal's lattice planes lie up to 13.9 Å apart, so each k-point near a band edge was put on a line of 16 across the zone, at right angles to those planes. As a check, the sums were repeated with lines of half as many, and with a Fourier series that is smoother from one line to the next, each time with other random shifts. That changes the given tables of Seebeck coefficients and conductivities by 4% or less, with a coefficient's size taken as at least 86 μV/K and at most 500.", "The undoped values hang on the gap, and the coefficient above all on the assumption that electrons and holes have the same relaxation time. At 600 and 900 K the two sets disagree even in its sign, so the bands alone don't settle it. At 600 and 900 K they hold only for a perfect crystal, since a real one's defects can outnumber so few carriers. At 300 K so few carriers cross the gap that they aren't given.", "The values without an axis are for grains of all orientations side by side. It can conduct under 5% as well along a and along c as it does at best, so the coefficient there is of little use, and a few carriers of the other sign can set it."]}, "run_times": {"this_property": ["r²SCAN single point, 2 runs (20 atoms): 7 s (20 k-points) and 30 s (84 k-points) on 4 vCPUs (AMD EPYC).", "r²SCAN single point with band energies, 2 runs (20 atoms, 20 k-points): 11 s (bands at 20 k-points) and 14 s (bands at 92 k-points) on 16 vCPUs (AMD EPYC).", "r²SCAN+SOC single point with band energies, 3 runs (20 atoms, 20 k-points): from 24 s (bands at 24 k-points) to 81 s (bands at 74 k-points) on 16 vCPUs (AMD EPYC), summing to 2.9 min.", "r²SCAN+SOC single point with band energies, 3 runs (20 atoms, 20 k-points): from 99 s (bands at 117 k-points) to 3.6 min (bands at 118 k-points) on 16 vCPUs (Intel Xeon), summing to 8.1 min.", "BoltzTraP2, band interpolation and Boltzmann transport, 3 runs (20 atoms, 15 bands): from 12 s (283 irreducible k-points) to 19 s (531 irreducible k-points) on 4 vCPUs (AMD EPYC), summing to 47 s.", "Together these used 3.1 vCPU-hours."]}}